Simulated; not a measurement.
{"formula": "KUCl5", "space_group": "C2/c", "property": "magnetic ground state among collinear orders", "method": {"name": "r²SCAN+U (U = 1 eV on uranium)", "program": "dft", "known_error": "On oxides and halides of Ce and uranium we have tested it on only two measured magnets, which are too few to give its error."}, "notes": ["The moments are spins alone, and a site's is that within a sphere whose radius is about 0.4 of its atom's shortest bond.", "A label such as Cl3 counts that element's sites, in the structure's order.", "The values with spin–orbit coupling rest on a further run, with no atom moved and the spins started along c. All the others leave it out. A small change in an actinide's spin doesn't show that the coupling matters little.", "The moments on uranium are the spins alone, without the orbital moment, which opposes the spin and is usually as large or larger. The real moments on uranium, and their order, may be quite different, or they may vanish.", "In our tests on UO₂, CeO₂ and CeF₃, the gap in r²SCAN+U was about 1 to 3 eV too narrow (against the measured gaps in Chen and Kaltsoyannis, J. Phys. Chem. C 126, 11426, 2022; Lukens et al., Chemical Science, 2023; and Itoh et al., Journal of Luminescence, 2009).", "With spin–orbit coupling a gap in r²SCAN+U is usually too narrow, so it needn't be nearer the real one than the gap without."], "caution": "Some of these results are doubtful; see the notes after them.", "values": {"magnetic_order": "antiferromagnetic", "kind_of_order_is_decided_in_this_method": true, "net_moment_μB_per_formula_unit": 0.0, "site_moments_μB": {"U": [1.87, -1.87], "Cl3": [0.03, -0.03]}, "with_spin_orbit": {"sizes_of_spin_moments_μB": {"U": 1.73}}, "without_it_on_the_same_k_points": {"sizes_of_spin_moments_μB": {"U": 1.87}}, "list_of_orders": [{"order": "the ground state's order (spins opposed in all of the U–U pairs at 5.35 Å and none at 7.31 Å)", "energy_meV_per_magnetic_atom": -0.6}, {"order": "spins opposed in all of the U–U pairs at 5.35 Å and all at 7.31 Å", "energy_meV_per_magnetic_atom": -0.5}, {"order": "spins opposed in half of the U–U pairs at 5.35 Å and none at 7.31 Å", "energy_meV_per_magnetic_atom": -0.2}, {"order": "spins opposed in half of the U–U pairs at 5.35 Å and half at 7.31 Å", "energy_meV_per_magnetic_atom": -0.2}, {"order": "parallel spins", "energy_meV_per_magnetic_atom": 0}]}, "structure": {"cell": {"a": 11.988, "b": 8.353, "c": 10.701, "beta": 113.47}, "sites": [["K", "4e", 0, 0.4679, 0.25], ["U", "4a", 0, 0, 0], ["Cl", "4e", 0, 0.0781, 0.25], ["Cl", "8f", 0.0763, 0.2919, 0.9994], ["Cl", "8f", 0.2192, 0.1026, 0.6213]], "relaxed_in": "r²SCAN+U (U = 1 eV on uranium)", "starting_structure": "a calculated one from the Alexandria database"}, "ground_state": {"method": "r²SCAN+U", "program": "dft", "energy_above_hull_meV_per_atom": 28}, "notes_on_the_results": {"notes": ["By their coarse meshes of k-points, the list's energies can be several meV off.", "The lowest orders that were compared lie within 1 meV per magnetic atom of each other, so in this method the crystal would order only below about 10 K, if at all, unless other pairs of spins couple more strongly.", "Spins are opposed in all of the U–U pairs at 5.35 Å and in none at 7.31 Å. The spins form alternating (001) layers, 4.9 Å apart. The pairs that Cl bridges at over 140° are U–Cl–U at 5.35 Å (153°), all opposed.", "This is the lowest state found from nine collinear starts. The list's distances and energies, per U, are from rougher runs with fewer k-points, on the structure relaxed from parallel spins. With the full k-points, and relaxed only where that promised a gain, this state lies 0.8 meV per U below parallel spins. Relaxing this order promised next to no gain, so its structure is the one to which the parallel start relaxed. The list leaves out further states, from −0.2 up.", "The electrons with a U may settle in several states, and this is the lowest that a search found in this cell."]}}